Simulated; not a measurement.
{"material": "V on InAlP₂(110)", "family": "semiconductors under one contact", "design": {"semiconductor": "InAlP2", "face": "(110)", "contact": "V"}, "name": "V on InAlP₂(110)", "semiconductor": "InAlP2", "semiconductor_face": "(110)", "contact": "V", "contact_structure": "bcc", "contact_space_group": "Im-3m", "spin": "none, so any magnetic order is left out", "terminating_element": null, "segregated_element": null, "method": "Periodic cells of alternating semiconductor and contact, each with two interfaces and its own orientation of the contact, which takes the strain. The learned potential PET-MAD chose each cell's endings and arrangement. Our DFT code then relaxed all but the semiconductor's middle in r²SCAN (PAW, 480 eV). A barrier joins r²SCAN's Fermi level to the bulk's HSE06 band edges through the electrostatic potential in that middle, with spin–orbit coupling in the valence edge. It and the interface energy are means of the cell's two interfaces. The interface energy is against the bulk semiconductor and the strained contact, whose strain energy is the learned potential's, at the chemical potentials given, which are in the middle of any range that is left free, and against the pure element for any added atoms. That with no reservoir has each cell at the potentials that favour it least, of those that the two crystals allow with the difference between the two mixed elements held as given. A relaxation has settled once its forces are under 0.12 eV/Å and the next step promises under 0.03 eV, or once they are under 0.35 eV/Å and two steps have gained under 0.03 eV.", "check_against_measurements": {"summary": "The calculated electron barriers were compared with 84 published values, for cleanly laid metals and a few silicides on 16 semiconductors, and their difference between two semiconductors under one contact was 0.42 eV off (root mean square), or 0.38 eV without two partly finished cases. Diamond, SiC, GaN and ZnO were then set aside, as their barriers had been 0.6 to 1.2 eV off in separate checks of changing the contact, and on the other eleven it was 0.30 eV off, against 0.58 eV for predicting none, with barriers that were 0.16 eV too low on average, and nearly 0.4 eV on ZnS, ZnTe and CdTe. The difference between two contacts on one III–V crystal was worse than predicting none, and so was that between two nitrides or other such compounds on Si or Ge. On Ge, counting a later comparison, six of the seven contacts that were calculated under 0.35 eV measure 0.49 to 0.60. The ordered alloys, InAs, GaSb, AlSb, AlP, BP, BAs, BeTe, CdSe, the polar faces of CdS, compound contacts on any of these but Si and Ge, hole barriers, interface energies and the effect of changing the face are unchecked.", "properties": {"electron barrier": {"bar": "missed, with an error in a change of 0.42 eV, against a bar of 0.40 and 1.50 for predicting no change, once two partly finished cases are counted", "least_change_taken_as_resolved": "0.45 eV"}}, "failed": {"a barrier's change between two contacts on one III–V crystal": "an error in a change of 0.22 eV, against a bar of 0.40 and 0.17 for predicting no change", "a barrier's change between two nitrides or other such compounds on Si or Ge": "an error in a change of 0.36 eV, against a bar of 0.40 and 0.26 for predicting no change"}}, "notes": ["every interface is clean and at 0 K; the search lets the outer 3 to 4 Å of each crystal mix, which for a reactive metal can take up most or all of the contact, as that may be only 11 Å thick", "the search is short and can miss the lowest arrangement, and the barriers have no image lowering or band bending", "the k-mesh is shifted to leave out the zone's centre, so states at a band's very edge aren't sampled; a negative barrier means that the Fermi level lies in the band, and its size is rough", "VASP supplied the band edges' small steps from the k-mesh to the true extrema, and the spin–orbit shift", "the two mixed elements' chemical potentials differ as the energies of formation of InP and AlP do, or as nearly as the contact allows", "InAlP₂ is an ordered crystal, which stands for the alloy with equal parts"], "caution": "Some of these results are doubtful; see the notes after them.", "electron_barrier_eV": 1.19, "hole_barrier_eV": 1.04, "hse06_band_gap_eV": 2.23, "interface_energy_J_per_m2": 0.0, "interface_energy_with_no_reservoir_J_per_m2": 0.19, "values_are": "means over the cells", "cells_without_a_result": 0, "barrier_standard_error_eV": 0.22, "barrier_standard_error_is": "from these cells' scatter", "chemical_potentials_against_the_elements_eV": {"In": -0.36, "Al": -1.1, "P": -0.36, "V": 0.0}, "cells": [{"contact_face": "(100)", "contact_strains_percent": [0.9, -4.6], "area_angstrom2": 68.5, "formula": "Al18In17P40V72", "electron_barrier_eV": 0.97, "hole_barrier_eV": 1.26, "interface_energy_J_per_m2": -0.07, "rough_electron_barriers_at_the_semiconductors_upper_and_lower_faces_from_the_field_in_its_middle_eV": [1.21, 0.73], "depth_of_the_deepest_atom_whose_bonding_differs_from_the_bulks_angstrom": 3.7, "k_mesh": [6, 2, 1], "largest_force_eV_per_angstrom": 0.078, "relaxation_settled": true, "thickest_mixed_layer_angstrom": 1.6, "contact_atoms": 72, "contact_atoms_over_3.6_angstrom_from_the_semiconductors": 41, "structure_from_the_learned_potential": {"lattice_angstrom": [[0.0, 5.692, 0.0], [-12.035, 0.0, 0.0], [-3.796, -2.59, 37.464]], "species": ["V", "V", "V", "V", "V", "V", "V", "V", "V", "V", "V", "V", "V", "V", "V", "V", "P", "V", "V", "In", "V", "V", "V", "V", "P", "P", "P", "P", "P", "P", "Al", "Al", "Al", "In", "In", "In", "P", "P", "P", "Al", "P", "Al", "P", "Al", "P", "In", "In", "In", "P", "P", "P", "Al", "P", "Al", "P", "Al", "P", "In", "In", "In", "P", "P", "P", "Al", "P", "Al", "P", "Al", "P", "In", "In", "In", "P", "P", "P", "Al", "P", "Al", "P", "Al", "P", "P", "P", "P", "In", "In", "In", "Al", "Al", "Al", "V", "In", "V", "P", "P", "P", "P", "P", "P", "V", "V", "V", "V", "V", "V", "V", "V", "V", "V", "V", "V", "V", "V", "V", "V", "V", "V", "V", "V", "V", "V", "V", "V", "V", "V", "V", "V", "V", "V", "V", "V", "V", "V", "V", "V", "V", "V", "V", "V", "V", "V", "V", "V", "V", "V", "V", "V"], "cartesian_positions_angstrom": [[-4.485, 5.515, -15.672], [-7.616, 2.745, -15.672], [-4.49, 2.683, -15.645], [-7.559, 5.554, -15.623], [-1.478, 2.718, -15.474], [-10.587, 5.602, -15.461], [-1.522, 5.547, -15.476], [-10.557, 2.762, -15.457], [-6.065, 1.314, -14.361], [-6.008, 4.079, -14.216], [-9.075, 1.316, -14.068], [-3.01, 1.269, -14.063], [-8.998, 4.249, -14.003], [-3.083, 4.062, -13.983], [-0.038, 1.324, -13.9], [-0.04, 4.184, -13.916], [-4.648, 5.589, -13.112], [-7.093, 5.583, -12.58], [-10.571, 5.738, -12.361], [-7.392, 2.608, -12.385], [-4.695, 2.15, -12.4], [-10.393, 2.761, -12.306], [-1.799, 5.543, -12.305], [-1.611, 2.609, -12.296], [-0.061, 4.131, -11.495], [-3.412, 3.884, -11.529], [-8.854, 4.394, -11.517], [-5.905, 1.201, -10.285], [-1.964, 1.351, -10.19], [-10.096, 1.467, -10.191], [-3.879, 5.624, -9.942], [-8.107, 5.87, -9.838], [-12.032, 5.821, -9.806], [-6.02, 2.761, -8.142], [-2.007, 2.815, -8.052], [-10.048, 2.872, -8.033], [-7.996, 4.384, -7.997], [-4.017, 4.341, -7.976], [-0.018, 4.377, -7.951], [-8.024, 0.0, -6.018], [-10.03, 1.294, -6.018], [-4.012, 0.0, -6.018], [-6.018, 1.294, -6.018], [-12.035, 0.0, -6.018], [-2.006, 1.294, -6.018], [-10.03, 2.846, -4.012], [-6.018, 2.846, -4.012], [-2.006, 2.846, -4.012], [-8.024, 4.398, -4.012], [-4.012, 4.398, -4.012], [-12.035, 4.398, -4.012], [-8.024, 0.0, -2.006], [-10.03, 1.294, -2.006], [-4.012, 0.0, -2.006], [-6.018, 1.294, -2.006], [-12.035, 0.0, -2.006], [-2.006, 1.294, -2.006], [-10.03, 2.846, 0.0], [-6.018, 2.846, 0.0], [-2.006, 2.846, 0.0], [-8.024, 4.398, 0.0], [-4.012, 4.398, 0.0], [-12.035, 4.398, 0.0], [-8.024, 0.0, 2.006], [-10.03, 1.294, 2.006], [-4.012, 0.0, 2.006], [-6.018, 1.294, 2.006], [-12.035, 0.0, 2.006], [-2.006, 1.294, 2.006], [-10.03, 2.846, 4.012], [-6.018, 2.846, 4.012], [-2.006, 2.846, 4.012], [-8.024, 4.398, 4.012], [-4.012, 4.398, 4.012], [-12.035, 4.398, 4.012], [-8.024, 0.0, 6.018], [-10.03, 1.294, 6.018], [-4.012, 0.0, 6.018], [-6.018, 1.294, 6.018], [-12.035, 0.0, 6.018], [-2.006, 1.294, 6.018], [-8.085, 4.295, 7.92], [-4.066, 4.336, 7.96], [-11.844, 4.713, 8.191], [-1.958, 2.871, 8.121], [-6.054, 2.687, 8.202], [-9.873, 2.394, 8.299], [-9.677, 5.349, 9.282], [-0.872, 0.746, 9.414], [-3.398, 5.77, 9.717], [-11.911, 3.149, 10.092], [-7.131, 1.542, 10.531], [-10.077, 1.595, 11.116], [-9.932, 4.264, 11.47], [-3.9, 1.591, 11.507], [-3.834, 4.376, 11.64], [-0.555, 1.532, 11.671], [-6.881, 4.382, 11.628], [-0.789, 4.424, 11.734], [-2.302, 2.935, 12.624], [-8.414, 5.839, 12.602], [-2.309, 5.859, 12.633], [-5.373, 5.846, 12.626], [-5.367, 2.963, 12.657], [-8.374, 2.936, 12.674], [-11.32, 2.989, 12.887], [-11.279, 5.777, 12.865], [-3.83, 4.399, 14.178], [-6.84, 4.399, 14.165], [-3.837, 1.548, 14.181], [-6.835, 1.534, 14.179], [-9.808, 1.525, 14.249], [-0.822, 1.536, 14.272], [-0.829, 4.386, 14.274], [-9.795, 4.377, 14.269], [-5.312, 2.968, 15.698], [-5.317, 5.817, 15.695], [-2.337, 2.964, 15.726], [-2.338, 5.815, 15.728], [-8.316, 5.802, 15.717], [-8.313, 2.958, 15.722], [-11.35, 2.958, 15.795], [-11.343, 5.802, 15.796], [-0.838, 1.542, 17.317], [-9.824, 1.531, 17.289], [-6.803, 1.535, 17.258], [-3.822, 1.546, 17.294], [-0.842, 4.389, 17.318], [-9.821, 4.378, 17.294], [-6.8, 4.383, 17.264], [-3.824, 4.394, 17.292], [-2.336, 5.825, 18.856], [-11.358, 5.812, 18.798], [-8.299, 5.8, 18.777], [-5.303, 5.811, 18.83], [-2.338, 2.979, 18.855], [-11.358, 2.96, 18.801], [-8.298, 2.946, 18.778], [-5.305, 2.962, 18.829], [-3.82, 4.405, 20.425], [-0.849, 4.405, 20.366], [-9.831, 4.377, 20.258], [-6.785, 4.373, 20.341], [-3.817, 1.561, 20.435], [-0.837, 1.568, 20.376], [-9.828, 1.528, 20.287], [-6.788, 1.518, 20.357]]}, "structure_relaxed_in_r2scan": {"lattice_angstrom": [[0.0, 5.692, 0.0], [-12.035, 0.0, 0.0], [-3.83, -2.641, 37.381]], "species": ["V", "V", "V", "V", "V", "V", "V", "V", "V", "V", "V", "V", "V", "V", "V", "V", "P", "V", "V", "In", "V", "V", "V", "V", "P", "P", "P", "P", "P", "P", "Al", "Al", "Al", "In", "In", "In", "P", "P", "P", "Al", "P", "Al", "P", "Al", "P", "In", "In", "In", "P", "P", "P", "Al", "P", "Al", "P", "Al", "P", "In", "In", "In", "P", "P", "P", "Al", "P", "Al", "P", "Al", "P", "In", "In", "In", "P", "P", "P", "Al", "P", "Al", "P", "Al", "P", "P", "P", "P", "In", "In", "In", "Al", "Al", "Al", "V", "In", "V", "P", "P", "P", "P", "P", "P", "V", "V", "V", "V", "V", "V", "V", "V", "V", "V", "V", "V", "V", "V", "V", "V", "V", "V", "V", "V", "V", "V", "V", "V", "V", "V", "V", "V", "V", "V", "V", "V", "V", "V", "V", "V", "V", "V", "V", "V", "V", "V", "V", "V", "V", "V", "V", "V"], "cartesian_positions_angstrom": [[-4.431, 5.501, -15.711], [-7.629, 2.775, -15.693], [-4.454, 2.689, -15.661], [-7.582, 5.58, -15.666], [-1.429, 2.756, -15.473], [-10.585, 5.659, -15.43], [-1.469, 5.58, -15.47], [-10.557, 2.816, -15.415], [-6.064, 1.312, -14.423], [-6.015, 4.08, -14.268], [-9.061, 1.335, -14.074], [-3.015, 1.282, -14.101], [-9.0, 4.288, -14.001], [-3.039, 4.056, -14.036], [-0.027, 1.371, -13.858], [-0.032, 4.227, -13.936], [-4.63, 5.572, -13.141], [-7.041, 5.593, -12.593], [-10.561, 5.774, -12.382], [-7.347, 2.62, -12.406], [-4.649, 2.115, -12.434], [-10.377, 2.759, -12.303], [-1.803, 5.581, -12.366], [-1.663, 2.609, -12.321], [-0.088, 4.126, -11.52], [-3.471, 3.914, -11.574], [-8.829, 4.398, -11.534], [-5.924, 1.199, -10.28], [-1.998, 1.335, -10.183], [-10.094, 1.439, -10.167], [-3.913, 5.614, -9.942], [-8.101, 5.844, -9.838], [-12.05, 5.81, -9.827], [-6.025, 2.756, -8.148], [-2.016, 2.801, -8.065], [-10.066, 2.869, -8.036], [-8.009, 4.374, -7.987], [-4.024, 4.331, -7.97], [-0.034, 4.382, -7.958], [-8.024, 0.0, -6.018], [-10.03, 1.294, -6.018], [-4.012, 0.0, -6.018], [-6.018, 1.294, -6.018], [-12.035, 0.0, -6.018], [-2.006, 1.294, -6.018], [-10.03, 2.846, -4.012], [-6.018, 2.846, -4.012], [-2.006, 2.846, -4.012], [-8.024, 4.398, -4.012], [-4.012, 4.398, -4.012], [-12.035, 4.398, -4.012], [-8.024, 0.0, -2.006], [-10.03, 1.294, -2.006], [-4.012, 0.0, -2.006], [-6.018, 1.294, -2.006], [-12.035, 0.0, -2.006], [-2.006, 1.294, -2.006], [-10.03, 2.846, 0.0], [-6.018, 2.846, 0.0], [-2.006, 2.846, 0.0], [-8.024, 4.398, 0.0], [-4.012, 4.398, 0.0], [-12.035, 4.398, 0.0], [-8.024, 0.0, 2.006], [-10.03, 1.294, 2.006], [-4.012, 0.0, 2.006], [-6.018, 1.294, 2.006], [-12.035, 0.0, 2.006], [-2.006, 1.294, 2.006], [-10.03, 2.846, 4.012], [-6.018, 2.846, 4.012], [-2.006, 2.846, 4.012], [-8.024, 4.398, 4.012], [-4.012, 4.398, 4.012], [-12.035, 4.398, 4.012], [-8.024, 0.0, 6.018], [-10.03, 1.294, 6.018], [-4.012, 0.0, 6.018], [-6.018, 1.294, 6.018], [-12.035, 0.0, 6.018], [-2.006, 1.294, 6.018], [-8.042, 4.31, 7.931], [-3.997, 4.327, 7.98], [-11.734, 4.617, 8.138], [-1.934, 2.731, 8.208], [-6.008, 2.697, 8.214], [-9.808, 2.397, 8.304], [-9.655, 5.341, 9.25], [-0.725, 0.54, 9.55], [-3.289, 5.709, 9.779], [-11.923, 3.152, 10.14], [-7.191, 1.542, 10.471], [-10.11, 1.569, 11.072], [-9.951, 4.322, 11.451], [-3.907, 1.619, 11.524], [-3.863, 4.391, 11.67], [-0.596, 1.581, 11.736], [-6.911, 4.435, 11.619], [-0.793, 4.506, 11.734], [-2.299, 2.992, 12.653], [-8.443, 5.892, 12.632], [-2.329, 5.901, 12.695], [-5.398, 5.88, 12.678], [-5.426, 2.988, 12.691], [-8.399, 2.95, 12.646], [-11.321, 3.046, 12.892], [-11.278, 5.825, 12.909], [-3.845, 4.435, 14.198], [-6.856, 4.439, 14.166], [-3.854, 1.595, 14.172], [-6.863, 1.572, 14.174], [-9.824, 1.568, 14.24], [-0.85, 1.592, 14.295], [-0.859, 4.434, 14.306], [-9.824, 4.414, 14.266], [-5.348, 3.012, 15.677], [-5.337, 5.845, 15.691], [-2.352, 3.014, 15.746], [-2.365, 5.862, 15.751], [-8.322, 5.825, 15.666], [-8.336, 2.973, 15.678], [-11.363, 2.994, 15.772], [-11.362, 5.837, 15.801], [-0.84, 1.572, 17.292], [-9.826, 1.527, 17.25], [-6.828, 1.545, 17.221], [-3.855, 1.593, 17.255], [-0.845, 4.427, 17.31], [-9.821, 4.376, 17.25], [-6.826, 4.385, 17.216], [-3.852, 4.433, 17.251], [-2.351, 5.878, 18.852], [-11.353, 5.81, 18.733], [-8.315, 5.77, 18.709], [-5.32, 5.826, 18.81], [-2.345, 3.021, 18.843], [-11.362, 2.954, 18.753], [-8.323, 2.917, 18.701], [-5.297, 2.973, 18.788], [-3.836, 4.442, 20.414], [-0.843, 4.414, 20.348], [-9.835, 4.332, 20.154], [-6.778, 4.327, 20.265], [-3.804, 1.587, 20.422], [-0.837, 1.587, 20.357], [-9.848, 1.492, 20.177], [-6.786, 1.491, 20.264]]}}, {"contact_face": "(211)", "contact_strains_percent": [5.2, -0.4], "area_angstrom2": 91.3, "formula": "Al26In25P56V88", "electron_barrier_eV": 1.4, "hole_barrier_eV": 0.83, "interface_energy_J_per_m2": 0.07, "rough_electron_barriers_at_the_semiconductors_upper_and_lower_faces_from_the_field_in_its_middle_eV": [1.54, 1.27], "depth_of_the_deepest_atom_whose_bonding_differs_from_the_bulks_angstrom": 3.9, "k_mesh": [4, 2, 1], "largest_force_eV_per_angstrom": 0.069, "relaxation_settled": true, "thickest_mixed_layer_angstrom": 2.9, "contact_atoms": 88, "contact_atoms_over_3.6_angstrom_from_the_semiconductors": 48, "structure_from_the_learned_potential": {"lattice_angstrom": [[4.012, 5.692, 0.0], [-12.035, 5.692, 0.0], [0.831, -1.397, 39.21]], "species": ["V", "V", "V", "V", "V", "V", "V", "V", "V", "V", "V", "V", "V", "V", "V", "V", "P", "V", "V", "V", "V", "V", "V", "V", "P", "P", "P", "P", "Al", "Al", "V", "V", "P", "In", "In", "P", "In", "P", "In", "Al", "P", "P", "P", "P", "Al", "Al", "Al", "In", "P", "In", "In", "In", "P", "P", "P", "Al", "P", "Al", "P", "Al", "P", "Al", "P", "In", "In", "In", "In", "P", "P", "P", "P", "Al", "P", "Al", "P", "Al", "P", "Al", "P", "In", "In", "In", "In", "P", "P", "P", "P", "Al", "P", "Al", "P", "Al", "P", "Al", "P", "In", "In", "In", "In", "P", "P", "P", "P", "Al", "P", "Al", "P", "Al", "P", "Al", "P", "P", "P", "P", "P", "In", "In", "In", "In", "Al", "Al", "Al", "P", "Al", "In", "P", "P", "P", "V", "V", "P", "P", "V", "V", "V", "V", "V", "V", "P", "V", "V", "V", "V", "V", "V", "V", "P", "V", "V", "V", "V", "V", "V", "V", "V", "V", "V", "V", "V", "V", "V", "V", "V", "V", "V", "V", "V", "V", "V", "V", "V", "V", "V", "V", "V", "V", "V", "V", "V", "V", "V", "V", "V", "V", "V", "V", "V", "V", "V", "V", "V", "V", "V", "V", "V"], "cartesian_positions_angstrom": [[-8.656, 4.663, -17.682], [-7.08, 9.716, -17.386], [-2.529, 1.866, -17.322], [-1.058, 6.798, -17.341], [-6.108, 5.386, -17.378], [-9.523, 8.968, -17.303], [-0.003, 2.563, -17.283], [-3.626, 6.1, -17.289], [1.105, 5.124, -16.258], [-2.451, 8.708, -16.275], [-7.376, 7.305, -16.279], [-3.998, 3.715, -16.207], [-9.763, 6.574, -16.206], [-1.452, 4.423, -16.141], [-4.913, 8.023, -16.162], [3.711, 5.872, -16.08], [-7.84, 4.865, -15.528], [-0.039, 7.09, -14.998], [-6.175, 9.932, -15.069], [0.984, 2.755, -14.941], [-1.606, 2.061, -14.913], [-2.614, 6.482, -14.898], [-5.445, 5.643, -14.822], [-8.615, 9.168, -14.783], [2.042, 5.46, -14.206], [-5.513, 3.038, -14.146], [-10.977, 6.241, -14.123], [-6.498, 7.773, -14.113], [-3.184, 4.114, -13.881], [-0.5, 4.809, -13.82], [-8.552, 6.348, -13.866], [-4.078, 8.646, -13.812], [-3.987, 6.272, -12.95], [-9.816, 8.468, -12.174], [-1.853, 2.36, -12.139], [-8.168, 4.648, -12.071], [-6.661, 9.317, -11.718], [0.039, 4.084, -11.67], [-5.61, 3.573, -11.502], [-4.136, 5.877, -10.402], [-6.122, 7.192, -10.175], [-1.991, 7.023, -10.135], [-10.019, 7.011, -10.04], [2.035, 6.795, -9.986], [-8.007, 5.75, -9.961], [-7.916, 11.272, -9.964], [-0.056, 5.647, -9.921], [-2.082, 2.858, -8.059], [-4.031, 4.509, -8.175], [-5.967, 8.516, -8.028], [-1.951, 8.52, -8.042], [-10.047, 8.546, -8.021], [-7.981, 4.388, -8.006], [-0.039, 4.358, -7.95], [-7.995, 10.045, -7.956], [-8.024, 5.692, -6.018], [-6.018, 6.986, -6.018], [-4.012, 5.692, -6.018], [-2.006, 6.986, -6.018], [-12.035, 5.692, -6.018], [-10.03, 6.986, -6.018], [0.0, 5.692, -6.018], [-2.006, 1.294, -6.018], [-6.018, 8.538, -4.012], [-6.018, 2.846, -4.012], [2.006, 2.846, -4.012], [-2.006, 2.846, -4.012], [-8.024, 4.398, -4.012], [-4.012, 4.398, -4.012], [-8.024, 10.09, -4.012], [0.0, 4.398, -4.012], [-8.024, 5.692, -2.006], [-6.018, 6.986, -2.006], [-4.012, 5.692, -2.006], [-2.006, 6.986, -2.006], [-12.035, 5.692, -2.006], [-10.03, 6.986, -2.006], [0.0, 5.692, -2.006], [-2.006, 1.294, -2.006], [-6.018, 8.538, 0.0], [-6.018, 2.846, 0.0], [2.006, 2.846, 0.0], [-2.006, 2.846, 0.0], [-8.024, 4.398, 0.0], [-4.012, 4.398, 0.0], [-8.024, 10.09, 0.0], [0.0, 4.398, 0.0], [-8.024, 5.692, 2.006], [-6.018, 6.986, 2.006], [-4.012, 5.692, 2.006], [-2.006, 6.986, 2.006], [-12.035, 5.692, 2.006], [-10.03, 6.986, 2.006], [0.0, 5.692, 2.006], [-2.006, 1.294, 2.006], [-6.018, 8.538, 4.012], [-6.018, 2.846, 4.012], [2.006, 2.846, 4.012], [-2.006, 2.846, 4.012], [-8.024, 4.398, 4.012], [-4.012, 4.398, 4.012], [-8.024, 10.09, 4.012], [0.0, 4.398, 4.012], [-8.024, 5.692, 6.018], [-6.018, 6.986, 6.018], [-4.012, 5.692, 6.018], [-2.006, 6.986, 6.018], [-12.035, 5.692, 6.018], [-10.03, 6.986, 6.018], [0.0, 5.692, 6.018], [-2.006, 1.294, 6.018], [-8.138, 4.154, 7.809], [-7.85, 10.136, 7.926], [-0.003, 4.215, 7.889], [-3.971, 4.382, 7.971], [-9.863, 8.581, 7.988], [-1.988, 8.466, 8.104], [-6.067, 8.129, 8.344], [-2.044, 2.577, 8.375], [-8.874, 5.255, 9.702], [3.541, 5.708, 9.764], [0.443, 5.419, 9.824], [-8.59, 7.554, 10.026], [-4.704, 5.214, 10.066], [-0.912, 7.72, 10.67], [-6.971, 5.197, 11.073], [-6.394, 9.959, 11.225], [-1.189, 3.725, 11.142], [-6.264, 7.464, 11.169], [-2.013, 1.542, 11.23], [-3.786, 7.011, 11.357], [2.049, 4.88, 11.707], [-8.316, 8.777, 12.027], [-4.25, 9.18, 12.128], [-11.936, 6.042, 12.278], [-3.103, 4.783, 12.162], [-0.216, 5.438, 12.348], [-5.513, 4.08, 12.45], [-9.811, 7.1, 12.703], [-7.408, 6.022, 13.298], [-2.262, 7.299, 13.264], [-3.717, 2.262, 13.306], [1.284, 3.478, 13.494], [-1.199, 2.9, 13.359], [-9.909, 4.926, 13.498], [-4.814, 6.629, 13.473], [-8.337, 10.037, 14.04], [2.19, 6.241, 14.381], [-6.272, 8.387, 14.535], [-3.638, 9.166, 14.505], [-2.6, 4.867, 14.511], [-11.302, 6.847, 14.687], [-8.772, 7.678, 14.761], [-0.187, 5.517, 14.664], [-5.102, 4.205, 14.636], [-3.968, 6.772, 15.752], [-6.529, 6.112, 15.745], [-1.482, 7.467, 15.726], [1.965, 3.875, 15.854], [-9.004, 5.288, 15.871], [-0.525, 3.085, 15.812], [-7.464, 10.274, 16.117], [-2.988, 2.419, 15.753], [-4.357, 4.324, 16.935], [-6.848, 3.631, 16.921], [-1.873, 5.016, 16.966], [-10.419, 7.176, 17.098], [-5.337, 8.604, 16.99], [-0.921, 0.771, 17.073], [-7.864, 7.892, 17.109], [0.623, 5.73, 17.002], [-0.704, 7.611, 18.165], [-3.187, 6.893, 18.14], [-2.231, 2.628, 18.225], [-6.708, 10.5, 18.348], [-5.686, 6.198, 18.152], [-9.27, 9.767, 18.28], [-8.199, 5.523, 18.189], [0.243, 3.347, 18.252], [-1.071, 5.214, 19.435], [-3.544, 4.506, 19.405], [1.437, 5.941, 19.455], [-7.057, 8.088, 19.44], [-6.023, 3.804, 19.346], [-9.575, 7.394, 19.485], [-4.547, 8.78, 19.276], [-0.07, 0.982, 19.501], [-1.418, 2.845, 20.671], [-3.921, 2.125, 20.624], [1.097, 3.551, 20.653], [-7.394, 5.709, 20.522], [-2.404, 7.056, 20.547], [-9.905, 5.007, 20.63], [-4.898, 6.369, 20.587], [-8.404, 9.975, 20.693]]}, "structure_relaxed_in_r2scan": {"lattice_angstrom": [[4.012, 5.692, 0.0], [-12.035, 5.692, 0.0], [0.754, -1.521, 39.035]], "species": ["V", "V", "V", "V", "V", "V", "V", "V", "V", "V", "V", "V", "V", "V", "V", "V", "P", "V", "V", "V", "V", "V", "V", "V", "P", "P", "P", "P", "Al", "Al", "V", "V", "P", "In", "In", "P", "In", "P", "In", "Al", "P", "P", "P", "P", "Al", "Al", "Al", "In", "P", "In", "In", "In", "P", "P", "P", "Al", "P", "Al", "P", "Al", "P", "Al", "P", "In", "In", "In", "In", "P", "P", "P", "P", "Al", "P", "Al", "P", "Al", "P", "Al", "P", "In", "In", "In", "In", "P", "P", "P", "P", "Al", "P", "Al", "P", "Al", "P", "Al", "P", "In", "In", "In", "In", "P", "P", "P", "P", "Al", "P", "Al", "P", "Al", "P", "Al", "P", "P", "P", "P", "P", "In", "In", "In", "In", "Al", "Al", "Al", "P", "Al", "In", "P", "P", "P", "V", "V", "P", "P", "V", "V", "V", "V", "V", "V", "P", "V", "V", "V", "V", "V", "V", "V", "P", "V", "V", "V", "V", "V", "V", "V", "V", "V", "V", "V", "V", "V", "V", "V", "V", "V", "V", "V", "V", "V", "V", "V", "V", "V", "V", "V", "V", "V", "V", "V", "V", "V", "V", "V", "V", "V", "V", "V", "V", "V", "V", "V", "V", "V", "V", "V", "V"], "cartesian_positions_angstrom": [[-8.664, 4.678, -17.704], [-7.093, 9.726, -17.416], [-2.544, 1.916, -17.287], [-1.071, 6.822, -17.326], [-6.103, 5.405, -17.394], [-9.547, 8.992, -17.283], [-0.023, 2.606, -17.255], [-3.597, 6.119, -17.295], [1.077, 5.145, -16.243], [-2.428, 8.744, -16.305], [-7.396, 7.291, -16.333], [-3.982, 3.784, -16.169], [-9.802, 6.594, -16.226], [-1.45, 4.443, -16.098], [-4.903, 8.029, -16.189], [3.681, 5.905, -16.127], [-7.857, 4.884, -15.541], [-0.009, 7.13, -14.98], [-6.202, 9.938, -15.169], [0.939, 2.748, -14.93], [-1.625, 2.138, -14.9], [-2.591, 6.529, -14.88], [-5.428, 5.66, -14.859], [-8.664, 9.191, -14.788], [2.033, 5.537, -14.169], [-5.497, 3.083, -14.157], [-10.998, 6.21, -14.119], [-6.531, 7.803, -14.164], [-3.194, 4.16, -13.81], [-0.526, 4.865, -13.777], [-8.605, 6.362, -13.876], [-4.037, 8.585, -13.878], [-4.044, 6.312, -12.944], [-9.815, 8.436, -12.164], [-1.809, 2.343, -12.144], [-8.197, 4.625, -12.091], [-6.658, 9.267, -11.689], [0.074, 4.076, -11.68], [-5.651, 3.547, -11.48], [-4.146, 5.808, -10.368], [-6.121, 7.153, -10.167], [-2.005, 6.987, -10.168], [-10.012, 7.003, -10.033], [2.037, 6.803, -9.989], [-8.009, 5.736, -9.969], [-7.922, 11.288, -9.945], [-0.043, 5.646, -9.933], [-2.067, 2.855, -8.053], [-4.033, 4.482, -8.15], [-5.973, 8.5, -8.032], [-1.958, 8.495, -8.057], [-10.043, 8.546, -8.013], [-7.987, 4.377, -8.017], [-0.029, 4.362, -7.96], [-7.994, 10.039, -7.956], [-8.024, 5.692, -6.018], [-6.018, 6.986, -6.018], [-4.012, 5.692, -6.018], [-2.006, 6.986, -6.018], [-12.035, 5.692, -6.018], [-10.03, 6.986, -6.018], [0.0, 5.692, -6.018], [-2.006, 1.294, -6.018], [-6.018, 8.538, -4.012], [-6.018, 2.846, -4.012], [2.006, 2.846, -4.012], [-2.006, 2.846, -4.012], [-8.024, 4.398, -4.012], [-4.012, 4.398, -4.012], [-8.024, 10.09, -4.012], [0.0, 4.398, -4.012], [-8.024, 5.692, -2.006], [-6.018, 6.986, -2.006], [-4.012, 5.692, -2.006], [-2.006, 6.986, -2.006], [-12.035, 5.692, -2.006], [-10.03, 6.986, -2.006], [0.0, 5.692, -2.006], [-2.006, 1.294, -2.006], [-6.018, 8.538, 0.0], [-6.018, 2.846, 0.0], [2.006, 2.846, 0.0], [-2.006, 2.846, 0.0], [-8.024, 4.398, 0.0], [-4.012, 4.398, 0.0], [-8.024, 10.09, 0.0], [0.0, 4.398, 0.0], [-8.024, 5.692, 2.006], [-6.018, 6.986, 2.006], [-4.012, 5.692, 2.006], [-2.006, 6.986, 2.006], [-12.035, 5.692, 2.006], [-10.03, 6.986, 2.006], [0.0, 5.692, 2.006], [-2.006, 1.294, 2.006], [-6.018, 8.538, 4.012], [-6.018, 2.846, 4.012], [2.006, 2.846, 4.012], [-2.006, 2.846, 4.012], [-8.024, 4.398, 4.012], [-4.012, 4.398, 4.012], [-8.024, 10.09, 4.012], [0.0, 4.398, 4.012], [-8.024, 5.692, 6.018], [-6.018, 6.986, 6.018], [-4.012, 5.692, 6.018], [-2.006, 6.986, 6.018], [-12.035, 5.692, 6.018], [-10.03, 6.986, 6.018], [0.0, 5.692, 6.018], [-2.006, 1.294, 6.018], [-8.121, 4.132, 7.816], [-7.807, 10.161, 7.95], [0.035, 4.244, 7.926], [-3.963, 4.4, 7.995], [-9.818, 8.605, 7.971], [-1.951, 8.439, 8.143], [-6.066, 8.097, 8.358], [-2.025, 2.593, 8.371], [-8.868, 5.253, 9.682], [3.664, 5.738, 9.794], [0.443, 5.501, 9.825], [-8.619, 7.543, 10.031], [-4.704, 5.274, 10.053], [-0.883, 7.791, 10.743], [-6.995, 5.206, 11.087], [-6.415, 10.0, 11.183], [-1.18, 3.769, 11.13], [-6.279, 7.469, 11.195], [-1.979, 1.565, 11.256], [-3.758, 7.027, 11.419], [2.079, 4.929, 11.723], [-8.247, 8.74, 12.083], [-4.318, 9.178, 12.252], [-11.955, 6.121, 12.343], [-3.059, 4.839, 12.19], [-0.216, 5.491, 12.386], [-5.553, 4.164, 12.518], [-9.813, 7.12, 12.684], [-7.448, 6.06, 13.323], [-2.201, 7.318, 13.328], [-3.651, 2.323, 13.357], [1.304, 3.516, 13.504], [-1.173, 2.95, 13.341], [-9.932, 4.962, 13.502], [-4.791, 6.612, 13.536], [-8.32, 10.029, 14.069], [2.2, 6.248, 14.33], [-6.281, 8.396, 14.529], [-3.659, 9.19, 14.51], [-2.545, 4.894, 14.506], [-11.29, 6.889, 14.717], [-8.79, 7.688, 14.775], [-0.14, 5.532, 14.682], [-5.052, 4.23, 14.648], [-3.946, 6.779, 15.712], [-6.542, 6.112, 15.751], [-1.435, 7.492, 15.696], [1.953, 3.869, 15.871], [-9.011, 5.287, 15.88], [-0.525, 3.088, 15.815], [-7.47, 10.281, 16.162], [-2.97, 2.43, 15.714], [-4.357, 4.328, 16.858], [-6.842, 3.64, 16.838], [-1.858, 4.999, 16.893], [-10.46, 7.154, 17.095], [-5.358, 8.606, 16.955], [-0.962, 0.776, 17.068], [-7.897, 7.886, 17.091], [0.611, 5.715, 16.972], [-0.749, 7.574, 18.061], [-3.21, 6.853, 17.995], [-2.292, 2.581, 18.14], [-6.744, 10.474, 18.324], [-5.696, 6.181, 18.064], [-9.337, 9.746, 18.258], [-8.21, 5.512, 18.124], [0.174, 3.315, 18.236], [-1.159, 5.139, 19.34], [-3.602, 4.432, 19.289], [1.337, 5.878, 19.38], [-7.116, 8.031, 19.341], [-6.058, 3.739, 19.191], [-9.652, 7.35, 19.395], [-4.58, 8.725, 19.142], [-0.15, 0.922, 19.462], [-1.509, 2.759, 20.567], [-3.989, 2.041, 20.49], [0.997, 3.475, 20.552], [-7.449, 5.622, 20.381], [-2.458, 6.955, 20.373], [-9.975, 4.925, 20.497], [-4.949, 6.277, 20.42], [-8.5, 9.901, 20.572]]}}], "notes_on_the_results": {"notes": ["in cells 1 and 2 the two interfaces together are rich in the semiconductor's anions, as the search could choose among a face's endings and add atoms; a real contact with fewer to draw on could have another barrier", "in all of its cells the two crystals have mixed, so the interface isn't abrupt: the barrier there is that of the mixed layer found, and not of the contact's own crystal and face, and the interface energy includes the heat of that reaction, as far as this thin cell and short search let it go", "the search could add or remove atoms at the chemical potentials given, as if from a reservoir, and the interface energy includes what that gained; had the two crystals been their only source, with pure elements left over or the alloy's proportions shifted, the same cells would give 0.19 J/m², or less if those elements reacted in turn"]}, "run_times": ["structure search with the learned potential PET-MAD, 5 runs (96 to 195 atoms): 590 to 1,516 s each on 16 vCPUs (AMD EPYC).", "r²SCAN relaxation in our DFT code, 2 runs (147 to 195 atoms): 162 to 470 s each on 16 vCPUs (AMD EPYC).", "r²SCAN single point in our DFT code (147 atoms): 666 s on 16 vCPUs (AMD EPYC).", "r²SCAN single point in our DFT code (195 atoms): 186 s on 16 vCPUs (AMD EPYC)."]}